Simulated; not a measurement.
{"formula": "HfP2S8", "space_group": "P-4n2", "property": "electric field gradients and quadrupole couplings", "method": {"name": "r²SCAN+rVV10", "program": "dft", "known_error": "In our tests on 74 crystals, 83 quadrupole couplings of various elements lay typically 10% from the measured ones, and within 25% four times in five, though small ones can be far off."}, "notes": ["The gradients are for atoms at rest. Vzz is the tensor's principal value of largest size. A coupling is the size of eQVzz/h, for the isotope's tabulated quadrupole moment Q (Stone, IAEA, INDC(NDS)-0833, 2021). A site's number counts its element's sites in the structure's order.", "Spin–orbit coupling is left out, which can move the gradients at and beside Hf. In our tests it moved some heavy elements' by next to nothing, and Bi's in Bi₂Se₃ by over half.", "The remaining notes are on the crystal's structure and ground state.", "The gap in r²SCAN+rVV10 is typically 20 to 30% too narrow, by our tests."], "structure": {"cell": {"a": 12.376, "c": 7.199}, "sites": [["Hf", "4f", 0.095, 0.405, 0.25], ["P", "8i", 0.0745, 0.1688, 0.0764], ["S", "8i", 0.0057, 0.7822, 0.3002], ["S", "8i", 0.0198, 0.8564, 0.8363], ["S", "8i", 0.0577, 0.5606, 0.4887], ["S", "8i", 0.1848, 0.2774, -0.0021]], "relaxed_in": "r²SCAN+rVV10", "starting_structure": "a guess, made by putting other elements into another crystal's structure, and relaxing or resizing it with learned potentials"}, "values": {"sites": {"Hf": {"Vzz_1e21_V_per_m2": -9.92, "asymmetry": 0.15, "isotope": "177Hf", "quadrupole_coupling_size_MHz": 808, "highest_NQR_line_MHz": 173}, "P": {"Vzz_1e21_V_per_m2": -3.97, "asymmetry": 0.62}, "S1": {"Vzz_1e21_V_per_m2": 17.5, "asymmetry": 0.32, "Vzz_axis": "towards a neighbouring P", "isotope": "33S", "quadrupole_coupling_size_MHz": 29.3, "highest_NQR_line_MHz": 14.9}, "S2": {"Vzz_1e21_V_per_m2": -20.8, "asymmetry": 0.65, "Vzz_axis": "at 87° to its shortest bond (to P)", "isotope": "33S", "quadrupole_coupling_size_MHz": 34.8, "highest_NQR_line_MHz": 18.6}, "S3": {"Vzz_1e21_V_per_m2": 22.2, "asymmetry": 0.04, "Vzz_axis": "towards a neighbouring S", "isotope": "33S", "quadrupole_coupling_size_MHz": 37.3, "highest_NQR_line_MHz": 18.7}, "S4": {"Vzz_1e21_V_per_m2": 18.2, "asymmetry": 0.3, "Vzz_axis": "towards a neighbouring P", "isotope": "33S", "quadrupole_coupling_size_MHz": 30.5, "highest_NQR_line_MHz": 15.5}}}, "ground_state": {"method": "r²SCAN+rVV10", "program": "dft", "energy_above_hull_meV_per_atom": 3, "magnetic_order": "none"}, "notes_on_the_results": {"notes": ["By Löwdin's projections, S2's p orbital along the axis of Vzz holds 1.81 electrons, and the two across it 1.27 each on average; S3's p orbital along the axis of Vzz holds 1.05 electrons, and the two across it 1.61 each on average; S4's p orbital along the axis of Vzz holds 1.15 electrons, and the two across it 1.68 each on average. These counts move charge from anions to cations, so they compare only between sites with like neighbours, and to about 0.03 electron. In our tests such counts followed large changes of a gradient, but not always those of about 10%."]}, "run_times": {"this_property": ["r²SCAN+rVV10 single point with electric field gradients (44 atoms, 54 k-points): 34 s on 16 vCPUs (AMD EPYC).", "r²SCAN+rVV10 single point (44 atoms, 54 k-points): 61 s on 16 vCPUs (AMD EPYC).", "Together these used 25 vCPU-minutes."]}}